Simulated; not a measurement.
{"formula": "CuAu", "space_group": "Imma", "property": "Bader charges", "method": {"name": "r²SCAN, with Bader's analysis of the density", "program": "our DFT code", "known_error": "In our tests on over 100 crystals, our DFT code's and VASP's mean charges of an element differed by 0.01 e in the median, and by about 0.3 e at most, in perchlorates, where our DFT code's match a calculation with all the electrons."}, "notes": ["A Bader charge is not an oxidation state: in a salt it's usually smaller, and in an alloy it also counts how the atoms share the space.", "Our own script averages the atoms' charges, and gives any maximum of the density on a bond between two like atoms of a non-metal or metalloid to those atoms.", "Electrons between the atoms, as in an electride, count as an atom's unless the density has a maximum there.", "The values leave out spin–orbit coupling."], "structure": {"cell": {"a": 3.62, "b": 4, "c": 40.198}, "sites": [["Cu", "4e", 0, 0.25, 0.0249], ["Cu", "4e", 0, 0.25, 0.1247], ["Cu", "4e", 0, 0.25, 0.2266], ["Cu", "4e", 0, 0.25, 0.8252], ["Cu", "4e", 0, 0.25, 0.9251], ["Au", "4e", 0, 0.25, 0.3255], ["Au", "4e", 0, 0.25, 0.4253], ["Au", "4e", 0, 0.25, 0.5249], ["Au", "4e", 0, 0.25, 0.6246], ["Au", "4e", 0, 0.25, 0.7237]], "relaxed_in": "r²SCAN", "starting_structure": "a calculated one from the Materials Project"}, "values": {"mean_charges_e": {"Cu": 0.35, "Au": -0.35}, "mean_basin_volumes_Å3": {"Cu": 11.1, "Au": 18.0}}, "ground_state": {"method": "r²SCAN", "program": "our DFT code", "energy_above_hull_meV_per_atom": 0, "magnetic_order": "none"}, "run_times": {"this_property": ["Our DFT code, r²SCAN single point with Bader charges (20 atoms, 320 k-points): 37 s on 16 vCPUs (AMD EPYC)."]}}